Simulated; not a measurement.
{"material": "amorphous Al₀.₉Y₀.₁O₁.₅ on 4H-SiC", "family": "amorphous insulators on GaN and silicon carbide", "design": {"channel": "4H-SiC", "host": "Al", "guest": "Y", "share": 0.1, "nitrogen": 0}, "what": "one periodic stack of amorphous Al₀.₉Y₀.₁O₁.₅ and 4H-SiC(0001), with two interfaces", "formula": "Al40Y4C120H24O78Si120", "method": "Quenched from the melt with the learned potential PET-MAD, and partly relaxed in r²SCAN with the channel's inner planes held. The barriers use this stack's line-up, HSE06 edges for the channel, and dielectric-dependent PBE0 edges for the vibrating glass. The channel is two mirrored halves, whose backs are capped with hydrogen and face each other across a gap.", "check_against_measurements": {"summary": "Barriers for holes were compared with 18 photoemission values from three groups, mostly of simple oxides on GaN. A change of insulator within one group's values was 0.63 eV off, against 1.03 eV for predicting no change, but among the metal oxides alone it was hardly better than predicting no change. Barriers for electrons failed the same check (1.6 eV off, no better than no change), and oxynitrides, the interface's own dipole and the other properties are unchecked.", "properties": {"barrier for holes": {"bar": "missed, with an error in a change of 0.63 eV, where 0.5 was allowed and predicting no change gives 1.03", "least_change_taken_as_resolved": "0.65 eV"}}, "failed": {"barrier for electrons": "an error in a change of 1.63 eV, against a bar of 0.50 and 1.60 for predicting no change"}}, "known_limit": "Against 12 measured cases on GaN and SiC, ten of this method's conduction edges were within about 0.8 eV, as often high as low. MgO's was about 3 eV too low, and that of an oxide of Al and Ti 1.5 eV too high. So a change in the barrier for electrons between insulators was no better than predicting none.", "caveats": ["By our own rule, a cell is partly crystallised if its cations' strongest Bragg peak is over half a perfect crystal's. Glassy ones have 0.15 to 0.4 of it, and some lie between.", "The hybrid's gaps of these glasses can miss those of real films by about 2 eV either way. Silica's is 9.9 eV against a measured 8.9 (Afanas'ev and Stesmans, 2000), and MgO's barriers on GaN are 2.3 eV for holes and 0.1 for electrons, against a measured 1.2 and 2.8 (Supardan and colleagues, 2019)."], "against_photoemission": "This very pair wasn't compared. In the check's Al₂O₃ on 4H-SiC, the insulator's conduction edge over the channel's valence edge is 0.82 eV below one group's measured value, and the barrier for holes is 0.71 eV above one group's measured value. This design may miss by another amount.", "quench_ps": 13.8, "partly_crystallised": false, "strongest_bragg_peak_of_the_cations": 0.219, "barriers_ev": {"electrons": 1.159, "holes": 2.754}, "r2scan_gap_at_one_k_point_ev": 3.098, "largest_force_left_ev_angstrom": 0.047, "structure_from_learned_potential": {"lattice_angstrom": [[9.228, 5.328, 0.0], [-9.228, 5.328, 0.0], [0.0, 0.0, 44.457]], "sites_fractional": [["Si", 0.9986, 0.5008, 0.6186], ["Si", 0.1692, 0.8346, 0.6171], ["Si", 0.0046, 0.0043, 0.6142], ["Si", 0.1695, 0.3382, 0.6162], ["Si", 0.3383, 0.6684, 0.6187], ["Si", 0.3392, 0.1691, 0.6144], ["Si", 0.5038, 0.506, 0.6157], ["Si", 0.6682, 0.8369, 0.6173], ["Si", 0.5028, 0.0091, 0.6183], ["Si", 0.6709, 0.3416, 0.6148], ["Si", 0.8348, 0.6724, 0.6146], ["Si", 0.8361, 0.1708, 0.6176], ["C", 0.1691, 0.6669, 0.6044], ["C", 0.335, 0.0007, 0.6023], ["C", 0.1711, 0.1711, 0.6018], ["C", 0.3362, 0.5035, 0.6024], ["C", 0.5015, 0.8391, 0.6039], ["C", 0.5029, 0.3381, 0.6016], ["C", 0.6683, 0.6715, 0.6014], ["C", 0.8358, 0.0028, 0.6029], ["C", 0.6695, 0.1723, 0.6026], ["C", 0.8369, 0.5056, 0.602], ["C", 0.0038, 0.837, 0.6015], ["C", 0.0022, 0.3371, 0.6029], ["Si", 0.1672, 0.6663, 0.5608], ["Si", 0.3336, 0.9995, 0.5598], ["Si", 0.1673, 0.1675, 0.5593], ["Si", 0.3337, 0.5009, 0.5599], ["Si", 0.4998, 0.8344, 0.5607], ["Si", 0.5005, 0.3342, 0.5592], ["Si", 0.6667, 0.6677, 0.5594], ["Si", 0.8332, 0.0002, 0.56], ["Si", 0.6671, 0.1673, 0.56], ["Si", 0.8342, 0.5006, 0.5596], ["Si", 0.0007, 0.8338, 0.5593], ["Si", 0.0002, 0.3342, 0.5603], ["C", 0.1667, 0.5, 0.5457], ["C", 0.3333, 0.8333, 0.5457], ["C", 0.1667, 1.0, 0.5457], ["C", 0.3333, 0.3333, 0.5457], ["C", 0.5, 0.6667, 0.5457], ["C", 0.5, 0.1667, 0.5457], ["C", 0.6667, 0.5, 0.5457], ["C", 0.8333, 0.8333, 0.5457], ["C", 0.6667, 1.0, 0.5457], ["C", 0.8333, 0.3333, 0.5457], ["C", 0.0, 0.6667, 0.5457], ["C", 0.0, 0.1667, 0.5457], ["Si", 0.1667, 0.5, 0.5031], ["Si", 0.3333, 0.8333, 0.5031], ["Si", 0.1667, 1.0, 0.5031], ["Si", 0.3333, 0.3333, 0.5031], ["Si", 0.5, 0.6667, 0.5031], ["Si", 0.5, 0.1667, 0.5031], ["Si", 0.6667, 0.5, 0.5031], ["Si", 0.8333, 0.8333, 0.5031], ["Si", 0.6667, 1.0, 0.5031], ["Si", 0.8333, 0.3333, 0.5031], ["Si", 0.0, 0.6667, 0.5031], ["Si", 0.0, 0.1667, 0.5031], ["C", 0.1667, 0.6667, 0.489], ["C", 0.3333, 0.0, 0.489], ["C", 0.1667, 0.1667, 0.489], ["C", 0.3333, 0.5, 0.489], ["C", 0.5, 0.8333, 0.489], ["C", 0.5, 0.3333, 0.489], ["C", 0.6667, 0.6667, 0.489], ["C", 0.8333, 0.0, 0.489], ["C", 0.6667, 0.1667, 0.489], ["C", 0.8333, 0.5, 0.489], ["C", 0.0, 0.8333, 0.489], ["C", 0.0, 0.3333, 0.489], ["Si", 0.1667, 0.6667, 0.4465], ["Si", 0.3333, 0.0, 0.4465], ["Si", 0.1667, 0.1667, 0.4465], ["Si", 0.3333, 0.5, 0.4465], ["Si", 0.5, 0.8333, 0.4465], ["Si", 0.5, 0.3333, 0.4465], ["Si", 0.6667, 0.6667, 0.4465], ["Si", 0.8333, 0.0, 0.4465], ["Si", 0.6667, 0.1667, 0.4465], ["Si", 0.8333, 0.5, 0.4465], ["Si", 0.0, 0.8333, 0.4465], ["Si", 0.0, 0.3333, 0.4465], ["C", 1.0, 0.5, 0.4325], ["C", 0.1667, 0.8333, 0.4325], ["C", 0.0, 0.0, 0.4325], ["C", 0.1667, 0.3333, 0.4325], ["C", 0.3333, 0.6667, 0.4325], ["C", 0.3333, 0.1667, 0.4325], ["C", 0.5, 0.5, 0.4325], ["C", 0.6667, 0.8333, 0.4325], ["C", 0.5, 1.0, 0.4325], ["C", 0.6667, 0.3333, 0.4325], ["C", 0.8333, 0.6667, 0.4325], ["C", 0.8333, 0.1667, 0.4325], ["Si", 1.0, 0.5, 0.3899], ["Si", 0.1667, 0.8333, 0.3899], ["Si", 0.0, 0.0, 0.3899], ["Si", 0.1667, 0.3333, 0.3899], ["Si", 0.3333, 0.6667, 0.3899], ["Si", 0.3333, 0.1667, 0.3899], ["Si", 0.5, 0.5, 0.3899], ["Si", 0.6667, 0.8333, 0.3899], ["Si", 0.5, 1.0, 0.3899], ["Si", 0.6667, 0.3333, 0.3899], ["Si", 0.8333, 0.6667, 0.3899], ["Si", 0.8333, 0.1667, 0.3899], ["C", 0.1667, 0.6667, 0.3757], ["C", 0.3333, 0.0, 0.3757], ["C", 0.1667, 0.1667, 0.3757], ["C", 0.3333, 0.5, 0.3757], ["C", 0.5, 0.8333, 0.3757], ["C", 0.5, 0.3333, 0.3757], ["C", 0.6667, 0.6667, 0.3757], ["C", 0.8333, 0.0, 0.3757], ["C", 0.6667, 0.1667, 0.3757], ["C", 0.8333, 0.5, 0.3757], ["C", 0.0, 0.8333, 0.3757], ["C", 0.0, 0.3333, 0.3757], ["H", 0.1667, 0.6667, 0.3516], ["H", 0.3333, 0.0, 0.3516], ["H", 0.1667, 0.1667, 0.3516], ["H", 0.3333, 0.5, 0.3516], ["H", 0.5, 0.8333, 0.3516], ["H", 0.5, 0.3333, 0.3516], ["H", 0.6667, 0.6667, 0.3516], ["H", 0.8333, 0.0, 0.3516], ["H", 0.6667, 0.1667, 0.3516], ["H", 0.8333, 0.5, 0.3516], ["H", 0.0, 0.8333, 0.3516], ["H", 0.0, 0.3333, 0.3516], ["Si", 0.0007, 0.5046, 0.0004], ["Si", 0.1658, 0.8358, 0.0013], ["Si", 0.0024, 0.0078, 0.0015], ["Si", 0.1633, 0.3339, 0.0021], ["Si", 0.3296, 0.6677, 0.0008], ["Si", 0.332, 0.1716, 0.9998], ["Si", 0.5002, 0.505, 0.9986], ["Si", 0.6604, 0.8352, 0.9988], ["Si", 0.496, 0.0048, 0.0017], ["Si", 0.6736, 0.3367, 0.9972], ["Si", 0.8339, 0.6815, 0.9974], ["Si", 0.8302, 0.1665, 0.9997], ["C", 0.1639, 0.6684, 0.0151], ["C", 0.3314, 0.0046, 0.0152], ["C", 0.1678, 0.1711, 0.0152], ["C", 0.3323, 0.5009, 0.0145], ["C", 0.4964, 0.8369, 0.014], ["C", 0.5041, 0.337, 0.0117], ["C", 0.6652, 0.6714, 0.0134], ["C", 0.8309, 0.0016, 0.0137], ["C", 0.6667, 0.1695, 0.0138], ["C", 0.8335, 0.5081, 0.0114], ["C", 0.0002, 0.8391, 0.0142], ["C", 0.9951, 0.3343, 0.0145], ["Si", 0.166, 0.6667, 0.057], ["Si", 0.333, 0.0008, 0.0571], ["Si", 0.1672, 0.1673, 0.0572], ["Si", 0.3336, 0.5001, 0.0567], ["Si", 0.4994, 0.8337, 0.0566], ["Si", 0.5013, 0.3341, 0.0556], ["Si", 0.6666, 0.6675, 0.056], ["Si", 0.8326, 0.0, 0.0565], ["Si", 0.6669, 0.1675, 0.0566], ["Si", 0.8329, 0.5017, 0.0556], ["Si", 0.9996, 0.8339, 0.0566], ["Si", 0.9988, 0.3333, 0.0569], ["C", 0.1667, 0.5, 0.0707], ["C", 0.3333, 0.8333, 0.0707], ["C", 0.1667, 1.0, 0.0707], ["C", 0.3333, 0.3333, 0.0707], ["C", 0.5, 0.6667, 0.0707], ["C", 0.5, 0.1667, 0.0707], ["C", 0.6667, 0.5, 0.0707], ["C", 0.8333, 0.8333, 0.0707], ["C", 0.6667, 1.0, 0.0707], ["C", 0.8333, 0.3333, 0.0707], ["C", 0.0, 0.6667, 0.0707], ["C", 0.0, 0.1667, 0.0707], ["Si", 0.1667, 0.5, 0.1133], ["Si", 0.3333, 0.8333, 0.1133], ["Si", 0.1667, 1.0, 0.1133], ["Si", 0.3333, 0.3333, 0.1133], ["Si", 0.5, 0.6667, 0.1133], ["Si", 0.5, 0.1667, 0.1133], ["Si", 0.6667, 0.5, 0.1133], ["Si", 0.8333, 0.8333, 0.1133], ["Si", 0.6667, 1.0, 0.1133], ["Si", 0.8333, 0.3333, 0.1133], ["Si", 0.0, 0.6667, 0.1133], ["Si", 0.0, 0.1667, 0.1133], ["C", 0.1667, 0.6667, 0.1275], ["C", 0.3333, 0.0, 0.1275], ["C", 0.1667, 0.1667, 0.1275], ["C", 0.3333, 0.5, 0.1275], ["C", 0.5, 0.8333, 0.1275], ["C", 0.5, 0.3333, 0.1275], ["C", 0.6667, 0.6667, 0.1275], ["C", 0.8333, 0.0, 0.1275], ["C", 0.6667, 0.1667, 0.1275], ["C", 0.8333, 0.5, 0.1275], ["C", 0.0, 0.8333, 0.1275], ["C", 0.0, 0.3333, 0.1275], ["Si", 0.1667, 0.6667, 0.1699], ["Si", 0.3333, 0.0, 0.1699], ["Si", 0.1667, 0.1667, 0.1699], ["Si", 0.3333, 0.5, 0.1699], ["Si", 0.5, 0.8333, 0.1699], ["Si", 0.5, 0.3333, 0.1699], ["Si", 0.6667, 0.6667, 0.1699], ["Si", 0.8333, 0.0, 0.1699], ["Si", 0.6667, 0.1667, 0.1699], ["Si", 0.8333, 0.5, 0.1699], ["Si", 0.0, 0.8333, 0.1699], ["Si", 0.0, 0.3333, 0.1699], ["C", 1.0, 0.5, 0.1839], ["C", 0.1667, 0.8333, 0.1839], ["C", 0.0, 0.0, 0.1839], ["C", 0.1667, 0.3333, 0.1839], ["C", 0.3333, 0.6667, 0.1839], ["C", 0.3333, 0.1667, 0.1839], ["C", 0.5, 0.5, 0.1839], ["C", 0.6667, 0.8333, 0.1839], ["C", 0.5, 1.0, 0.1839], ["C", 0.6667, 0.3333, 0.1839], ["C", 0.8333, 0.6667, 0.1839], ["C", 0.8333, 0.1667, 0.1839], ["Si", 1.0, 0.5, 0.2265], ["Si", 0.1667, 0.8333, 0.2265], ["Si", 0.0, 0.0, 0.2265], ["Si", 0.1667, 0.3333, 0.2265], ["Si", 0.3333, 0.6667, 0.2265], ["Si", 0.3333, 0.1667, 0.2265], ["Si", 0.5, 0.5, 0.2265], ["Si", 0.6667, 0.8333, 0.2265], ["Si", 0.5, 1.0, 0.2265], ["Si", 0.6667, 0.3333, 0.2265], ["Si", 0.8333, 0.6667, 0.2265], ["Si", 0.8333, 0.1667, 0.2265], ["C", 0.1667, 0.6667, 0.2407], ["C", 0.3333, 0.0, 0.2407], ["C", 0.1667, 0.1667, 0.2407], ["C", 0.3333, 0.5, 0.2407], ["C", 0.5, 0.8333, 0.2407], ["C", 0.5, 0.3333, 0.2407], ["C", 0.6667, 0.6667, 0.2407], ["C", 0.8333, 0.0, 0.2407], ["C", 0.6667, 0.1667, 0.2407], ["C", 0.8333, 0.5, 0.2407], ["C", 0.0, 0.8333, 0.2407], ["C", 0.0, 0.3333, 0.2407], ["H", 0.1667, 0.6667, 0.2648], ["H", 0.3333, 0.0, 0.2648], ["H", 0.1667, 0.1667, 0.2648], ["H", 0.3333, 0.5, 0.2648], ["H", 0.5, 0.8333, 0.2648], ["H", 0.5, 0.3333, 0.2648], ["H", 0.6667, 0.6667, 0.2648], ["H", 0.8333, 0.0, 0.2648], ["H", 0.6667, 0.1667, 0.2648], ["H", 0.8333, 0.5, 0.2648], ["H", 0.0, 0.8333, 0.2648], ["H", 0.0, 0.3333, 0.2648], ["Al", 0.1765, 0.4958, 0.9475], ["Al", 0.7772, 0.5792, 0.7851], ["O", 0.3768, 0.1197, 0.8029], ["O", 0.518, 0.8079, 0.703], ["Al", 0.8577, 0.5319, 0.8727], ["Al", 0.9623, 0.2552, 0.7322], ["O", 0.7298, 0.2526, 0.9089], ["O", 0.8215, 0.2022, 0.7586], ["O", 0.4893, 0.0269, 0.964], ["Al", 0.0488, 0.0297, 0.7236], ["O", 0.8489, 0.98, 0.9207], ["Al", 0.993, 0.1643, 0.9393], ["O", 0.9903, 0.1671, 0.8496], ["O", 0.2469, 0.7734, 0.9045], ["O", 0.5656, 0.9685, 0.9135], ["O", 0.1159, 0.0277, 0.7586], ["O", 0.8701, 0.3791, 0.858], ["O", 0.3113, 0.6516, 0.965], ["Al", 0.1869, 0.1768, 0.6655], ["O", 0.014, 0.3455, 0.9202], ["Al", 0.849, 0.3366, 0.7853], ["O", 0.3146, 0.5565, 0.794], ["O", 0.2978, 0.5053, 0.9184], ["O", 0.2497, 0.68, 0.7378], ["O", 0.9731, 0.851, 0.7052], ["O", 0.806, 0.9818, 0.805], ["O", 0.4914, 0.5217, 0.8468], ["O", 0.3498, 0.6543, 0.6553], ["O", 0.6921, 0.0579, 0.8546], ["Al", 0.8366, 0.3822, 0.6839], ["O", 0.1744, 0.3242, 0.6529], ["O", 0.365, 0.0669, 0.9111], ["O", 0.9814, 0.4904, 0.6552], ["O", 0.2059, 0.175, 0.7042], ["O", 0.2036, 0.2441, 0.8049], ["Al", 0.4726, 0.5308, 0.9254], ["O", 0.7047, 0.3216, 0.9602], ["O", 0.5766, 0.2644, 0.8534], ["O", 0.1203, 0.9847, 0.8374], ["O", 0.6284, 0.4234, 0.7985], ["Al", 0.3146, 0.0011, 0.9489], ["O", 0.6926, 0.2011, 0.8037], ["Y", 0.4763, 0.7251, 0.748], ["Al", 0.6396, 0.6851, 0.8666], ["O", 0.6449, 0.838, 0.9628], ["O", 0.6769, 0.2108, 0.6966], ["Al", 0.7021, 0.0382, 0.7802], ["O", 0.3432, 0.1723, 0.6519], ["O", 0.3206, 0.1574, 0.963], ["Y", 0.1924, 0.5558, 0.6963], ["O", 0.0491, 0.8791, 0.9134], ["Al", 0.3634, 0.3457, 0.7172], ["Al", 0.0122, 0.3502, 0.8425], ["Al", 0.1599, 0.1706, 0.8413], ["O", 0.1739, 0.4318, 0.8607], ["O", 0.5383, 0.7682, 0.8446], ["Al", 0.2704, 0.9556, 0.8256], ["O", 0.5894, 0.6756, 0.7881], ["O", 0.521, 0.5222, 0.6525], ["O", 0.8045, 0.5245, 0.6996], ["O", 0.8447, 0.72, 0.9616], ["Al", 0.6571, 0.8709, 0.9245], ["O", 0.5012, 0.5117, 0.9625], ["O", 0.7998, 0.7012, 0.7549], ["Al", 0.9994, 0.8333, 0.6667], ["O", 0.009, 0.0284, 0.9644], ["O", 0.9292, 0.5554, 0.9098], ["Al", 0.8153, 0.6818, 0.717], ["Y", 0.7045, 0.0159, 0.6897], ["O", 0.123, 0.3698, 0.7502], ["O", 0.9275, 0.0922, 0.7149], ["O", 0.4652, 0.3797, 0.9061], ["O", 0.6601, 0.8315, 0.654], ["O", 0.0113, 0.3893, 0.8052], ["Al", 0.3969, 0.9291, 0.8938], ["Al", 0.5127, 0.3876, 0.8663], ["O", 0.5048, 0.0385, 0.6547], ["Al", 0.9532, 0.8162, 0.8408], ["Al", 0.2628, 0.155, 0.7782], ["Al", 0.5181, 0.6745, 0.6781], ["O", 0.1876, 0.7965, 0.807], ["O", 0.1413, 0.3249, 0.9653], ["Al", 0.6479, 0.1344, 0.9406], ["O", 0.5954, 0.6996, 0.9057], ["O", 0.5002, 0.3304, 0.6973], ["Al", 0.5278, 0.198, 0.6751], ["O", 0.1779, 0.8456, 0.9649], ["O", 0.841, 0.687, 0.6514], ["Al", 0.8234, 0.0066, 0.8441], ["O", 0.8543, 0.7399, 0.8081], ["O", 0.8216, 0.1589, 0.961], ["O", 0.8936, 0.5123, 0.7746], ["O", 0.703, 0.909, 0.7538], ["Al", 0.8764, 0.4009, 0.9329], ["O", 0.3492, 0.3226, 0.7572], ["O", 0.655, 0.6482, 0.6991], ["Al", 0.9278, 0.8769, 0.9386], ["Al", 0.4688, 0.6202, 0.8178], ["Al", 0.5298, 0.9215, 0.8336], ["Al", 0.2358, 0.3812, 0.7785], ["Al", 0.7057, 0.2212, 0.8693], ["O", 0.6661, 0.3584, 0.6526], ["Al", 0.6425, 0.496, 0.6782], ["O", 0.3994, 0.9521, 0.8531], ["O", 0.3134, 0.2318, 0.8643], ["O", 0.971, 0.3826, 0.7068], ["Al", 0.0726, 0.7399, 0.9016], ["Y", 0.1376, 0.6188, 0.7804], ["O", 0.9981, 0.7055, 0.8624], ["Al", 0.5637, 0.2528, 0.8123], ["O", 0.0124, 0.4982, 0.9628], ["O", 0.8311, 0.1667, 0.6534], ["O", 0.1523, 0.8315, 0.6538], ["O", 0.1447, 0.2034, 0.9114], ["Al", 0.3079, 0.2001, 0.9047], ["O", 0.5218, 0.9212, 0.7946], ["O", 0.8172, 0.8484, 0.859], ["O", 0.7024, 0.5463, 0.8714], ["Al", 0.7666, 0.8207, 0.7812], ["O", 0.0302, 0.0082, 0.6524], ["O", 0.3719, 0.5126, 0.7076], ["Al", 0.1635, 0.37, 0.8964]]}, "structure_after_r2scan": {"lattice_angstrom": [[9.228, 5.328, 0.0], [-9.228, 5.328, 0.0], [0.0, 0.0, 44.457]], "sites_fractional": [["Si", 0.9976, 0.4971, 0.6188], ["Si", 0.168, 0.8317, 0.617], ["Si", 0.0025, 0.0003, 0.6143], ["Si", 0.1682, 0.3345, 0.6165], ["Si", 0.3371, 0.6644, 0.6188], ["Si", 0.3376, 0.1658, 0.6144], ["Si", 0.5027, 0.5021, 0.6155], ["Si", 0.667, 0.8333, 0.6169], ["Si", 0.5012, 0.0048, 0.6179], ["Si", 0.6689, 0.3372, 0.6146], ["Si", 0.8332, 0.6684, 0.6146], ["Si", 0.8348, 0.1678, 0.6176], ["C", 0.1682, 0.6641, 0.6046], ["C", 0.3337, 0.998, 0.6022], ["C", 0.1694, 0.1678, 0.6019], ["C", 0.335, 0.4998, 0.6025], ["C", 0.5003, 0.8356, 0.6039], ["C", 0.5015, 0.3347, 0.6016], ["C", 0.6671, 0.6682, 0.6014], ["C", 0.8347, 0.0001, 0.603], ["C", 0.6684, 0.1691, 0.6025], ["C", 0.8356, 0.502, 0.6022], ["C", 0.0023, 0.8339, 0.6014], ["C", 0.0014, 0.3341, 0.603], ["Si", 0.1671, 0.6657, 0.5609], ["Si", 0.3334, 0.999, 0.5598], ["Si", 0.1671, 0.167, 0.5594], ["Si", 0.3334, 0.5002, 0.56], ["Si", 0.4995, 0.8337, 0.5607], ["Si", 0.5002, 0.3337, 0.5593], ["Si", 0.6665, 0.6671, 0.5594], ["Si", 0.8332, 0.9998, 0.5601], ["Si", 0.6669, 0.1669, 0.5601], ["Si", 0.8341, 0.5001, 0.5597], ["Si", 0.0004, 0.8333, 0.5593], ["Si", 0.0002, 0.3338, 0.5604], ["C", 0.1667, 0.5, 0.5457], ["C", 0.3333, 0.8333, 0.5457], ["C", 0.1667, 1.0, 0.5457], ["C", 0.3333, 0.3333, 0.5457], ["C", 0.5, 0.6667, 0.5457], ["C", 0.5, 0.1667, 0.5457], ["C", 0.6667, 0.5, 0.5457], ["C", 0.8333, 0.8333, 0.5457], ["C", 0.6667, 1.0, 0.5457], ["C", 0.8333, 0.3333, 0.5457], ["C", 0.0, 0.6667, 0.5457], ["C", 0.0, 0.1667, 0.5457], ["Si", 0.1667, 0.5, 0.5031], ["Si", 0.3333, 0.8333, 0.5031], ["Si", 0.1667, 1.0, 0.5031], ["Si", 0.3333, 0.3333, 0.5031], ["Si", 0.5, 0.6667, 0.5031], ["Si", 0.5, 0.1667, 0.5031], ["Si", 0.6667, 0.5, 0.5031], ["Si", 0.8333, 0.8333, 0.5031], ["Si", 0.6667, 1.0, 0.5031], ["Si", 0.8333, 0.3333, 0.5031], ["Si", 0.0, 0.6667, 0.5031], ["Si", 0.0, 0.1667, 0.5031], ["C", 0.1667, 0.6667, 0.489], ["C", 0.3333, 0.0, 0.489], ["C", 0.1667, 0.1667, 0.489], ["C", 0.3333, 0.5, 0.489], ["C", 0.5, 0.8333, 0.489], ["C", 0.5, 0.3333, 0.489], ["C", 0.6667, 0.6667, 0.489], ["C", 0.8333, 0.0, 0.489], ["C", 0.6667, 0.1667, 0.489], ["C", 0.8333, 0.5, 0.489], ["C", 0.0, 0.8333, 0.489], ["C", 0.0, 0.3333, 0.489], ["Si", 0.1667, 0.6667, 0.4465], ["Si", 0.3333, 0.0, 0.4465], ["Si", 0.1667, 0.1667, 0.4465], ["Si", 0.3333, 0.5, 0.4465], ["Si", 0.5, 0.8333, 0.4465], ["Si", 0.5, 0.3333, 0.4465], ["Si", 0.6667, 0.6667, 0.4465], ["Si", 0.8333, 0.0, 0.4465], ["Si", 0.6667, 0.1667, 0.4465], ["Si", 0.8333, 0.5, 0.4465], ["Si", 0.0, 0.8333, 0.4465], ["Si", 0.0, 0.3333, 0.4465], ["C", 1.0, 0.5, 0.4325], ["C", 0.1667, 0.8333, 0.4325], ["C", 0.0, 0.0, 0.4325], ["C", 0.1667, 0.3333, 0.4325], ["C", 0.3333, 0.6667, 0.4325], ["C", 0.3333, 0.1667, 0.4325], ["C", 0.5, 0.5, 0.4325], ["C", 0.6667, 0.8333, 0.4325], ["C", 0.5, 1.0, 0.4325], ["C", 0.6667, 0.3333, 0.4325], ["C", 0.8333, 0.6667, 0.4325], ["C", 0.8333, 0.1667, 0.4325], ["Si", 1.0, 0.5, 0.3899], ["Si", 0.1667, 0.8333, 0.3899], ["Si", 0.0, 0.0, 0.3899], ["Si", 0.1667, 0.3333, 0.3899], ["Si", 0.3333, 0.6667, 0.3899], ["Si", 0.3333, 0.1667, 0.3899], ["Si", 0.5, 0.5, 0.3899], ["Si", 0.6667, 0.8333, 0.3899], ["Si", 0.5, 1.0, 0.3899], ["Si", 0.6667, 0.3333, 0.3899], ["Si", 0.8333, 0.6667, 0.3899], ["Si", 0.8333, 0.1667, 0.3899], ["C", 0.1667, 0.6667, 0.3757], ["C", 0.3333, 0.0, 0.3757], ["C", 0.1667, 0.1667, 0.3757], ["C", 0.3333, 0.5, 0.3757], ["C", 0.5, 0.8333, 0.3757], ["C", 0.5, 0.3333, 0.3757], ["C", 0.6667, 0.6667, 0.3757], ["C", 0.8333, 0.0, 0.3757], ["C", 0.6667, 0.1667, 0.3757], ["C", 0.8333, 0.5, 0.3757], ["C", 0.0, 0.8333, 0.3757], ["C", 0.0, 0.3333, 0.3757], ["H", 0.1667, 0.6667, 0.3516], ["H", 0.3333, 0.0, 0.3516], ["H", 0.1667, 0.1667, 0.3516], ["H", 0.3333, 0.5, 0.3516], ["H", 0.5, 0.8333, 0.3516], ["H", 0.5, 0.3333, 0.3516], ["H", 0.6667, 0.6667, 0.3516], ["H", 0.8333, 0.0, 0.3516], ["H", 0.6667, 0.1667, 0.3516], ["H", 0.8333, 0.5, 0.3516], ["H", 0.0, 0.8333, 0.3516], ["H", 0.0, 0.3333, 0.3516], ["Si", 0.0003, 0.5, 0.0002], ["Si", 0.165, 0.8313, 0.0013], ["Si", 0.0015, 0.0022, 0.0013], ["Si", 0.1628, 0.3296, 0.0021], ["Si", 0.3288, 0.663, 0.0005], ["Si", 0.3316, 0.1678, 0.9998], ["Si", 0.4997, 0.5002, 0.9986], ["Si", 0.6598, 0.8305, 0.9989], ["Si", 0.4963, 0.0001, 0.0023], ["Si", 0.6728, 0.3317, 0.9971], ["Si", 0.833, 0.6759, 0.9975], ["Si", 0.8304, 0.1622, 0.0], ["C", 0.1637, 0.6648, 0.0149], ["C", 0.3313, 0.0009, 0.0151], ["C", 0.1669, 0.1668, 0.0151], ["C", 0.3322, 0.4972, 0.0144], ["C", 0.4958, 0.8324, 0.014], ["C", 0.5036, 0.333, 0.0118], ["C", 0.6646, 0.667, 0.0134], ["C", 0.8308, 0.9973, 0.0137], ["C", 0.6667, 0.1656, 0.014], ["C", 0.8331, 0.5037, 0.0113], ["C", 0.9998, 0.8348, 0.0142], ["C", 0.9951, 0.3309, 0.0146], ["Si", 0.1658, 0.666, 0.0569], ["Si", 0.3328, 0.0002, 0.0571], ["Si", 0.1671, 0.1666, 0.0571], ["Si", 0.3335, 0.4994, 0.0566], ["Si", 0.4991, 0.8327, 0.0566], ["Si", 0.5013, 0.3333, 0.0555], ["Si", 0.6664, 0.6668, 0.0559], ["Si", 0.8325, 0.9992, 0.0564], ["Si", 0.667, 0.1668, 0.0566], ["Si", 0.8328, 0.501, 0.0555], ["Si", 0.9995, 0.8333, 0.0566], ["Si", 0.9986, 0.3327, 0.0569], ["C", 0.1667, 0.5, 0.0707], ["C", 0.3333, 0.8333, 0.0707], ["C", 0.1667, 1.0, 0.0707], ["C", 0.3333, 0.3333, 0.0707], ["C", 0.5, 0.6667, 0.0707], ["C", 0.5, 0.1667, 0.0707], ["C", 0.6667, 0.5, 0.0707], ["C", 0.8333, 0.8333, 0.0707], ["C", 0.6667, 1.0, 0.0707], ["C", 0.8333, 0.3333, 0.0707], ["C", 0.0, 0.6667, 0.0707], ["C", 0.0, 0.1667, 0.0707], ["Si", 0.1667, 0.5, 0.1133], ["Si", 0.3333, 0.8333, 0.1133], ["Si", 0.1667, 1.0, 0.1133], ["Si", 0.3333, 0.3333, 0.1133], ["Si", 0.5, 0.6667, 0.1133], ["Si", 0.5, 0.1667, 0.1133], ["Si", 0.6667, 0.5, 0.1133], ["Si", 0.8333, 0.8333, 0.1133], ["Si", 0.6667, 1.0, 0.1133], ["Si", 0.8333, 0.3333, 0.1133], ["Si", 0.0, 0.6667, 0.1133], ["Si", 0.0, 0.1667, 0.1133], ["C", 0.1667, 0.6667, 0.1275], ["C", 0.3333, 0.0, 0.1275], ["C", 0.1667, 0.1667, 0.1275], ["C", 0.3333, 0.5, 0.1275], ["C", 0.5, 0.8333, 0.1275], ["C", 0.5, 0.3333, 0.1275], ["C", 0.6667, 0.6667, 0.1275], ["C", 0.8333, 0.0, 0.1275], ["C", 0.6667, 0.1667, 0.1275], ["C", 0.8333, 0.5, 0.1275], ["C", 0.0, 0.8333, 0.1275], ["C", 0.0, 0.3333, 0.1275], ["Si", 0.1667, 0.6667, 0.1699], ["Si", 0.3333, 0.0, 0.1699], ["Si", 0.1667, 0.1667, 0.1699], ["Si", 0.3333, 0.5, 0.1699], ["Si", 0.5, 0.8333, 0.1699], ["Si", 0.5, 0.3333, 0.1699], ["Si", 0.6667, 0.6667, 0.1699], ["Si", 0.8333, 0.0, 0.1699], ["Si", 0.6667, 0.1667, 0.1699], ["Si", 0.8333, 0.5, 0.1699], ["Si", 0.0, 0.8333, 0.1699], ["Si", 0.0, 0.3333, 0.1699], ["C", 1.0, 0.5, 0.1839], ["C", 0.1667, 0.8333, 0.1839], ["C", 0.0, 0.0, 0.1839], ["C", 0.1667, 0.3333, 0.1839], ["C", 0.3333, 0.6667, 0.1839], ["C", 0.3333, 0.1667, 0.1839], ["C", 0.5, 0.5, 0.1839], ["C", 0.6667, 0.8333, 0.1839], ["C", 0.5, 1.0, 0.1839], ["C", 0.6667, 0.3333, 0.1839], ["C", 0.8333, 0.6667, 0.1839], ["C", 0.8333, 0.1667, 0.1839], ["Si", 1.0, 0.5, 0.2265], ["Si", 0.1667, 0.8333, 0.2265], ["Si", 0.0, 0.0, 0.2265], ["Si", 0.1667, 0.3333, 0.2265], ["Si", 0.3333, 0.6667, 0.2265], ["Si", 0.3333, 0.1667, 0.2265], ["Si", 0.5, 0.5, 0.2265], ["Si", 0.6667, 0.8333, 0.2265], ["Si", 0.5, 1.0, 0.2265], ["Si", 0.6667, 0.3333, 0.2265], ["Si", 0.8333, 0.6667, 0.2265], ["Si", 0.8333, 0.1667, 0.2265], ["C", 0.1667, 0.6667, 0.2407], ["C", 0.3333, 0.0, 0.2407], ["C", 0.1667, 0.1667, 0.2407], ["C", 0.3333, 0.5, 0.2407], ["C", 0.5, 0.8333, 0.2407], ["C", 0.5, 0.3333, 0.2407], ["C", 0.6667, 0.6667, 0.2407], ["C", 0.8333, 0.0, 0.2407], ["C", 0.6667, 0.1667, 0.2407], ["C", 0.8333, 0.5, 0.2407], ["C", 0.0, 0.8333, 0.2407], ["C", 0.0, 0.3333, 0.2407], ["H", 0.1667, 0.6667, 0.2648], ["H", 0.3333, 0.0, 0.2648], ["H", 0.1667, 0.1667, 0.2648], ["H", 0.3333, 0.5, 0.2648], ["H", 0.5, 0.8333, 0.2648], ["H", 0.5, 0.3333, 0.2648], ["H", 0.6667, 0.6667, 0.2648], ["H", 0.8333, 0.0, 0.2648], ["H", 0.6667, 0.1667, 0.2648], ["H", 0.8333, 0.5, 0.2648], ["H", 0.0, 0.8333, 0.2648], ["H", 0.0, 0.3333, 0.2648], ["Al", 0.1759, 0.4874, 0.9472], ["Al", 0.7716, 0.5497, 0.785], ["O", 0.3727, 0.0922, 0.8029], ["O", 0.5172, 0.7959, 0.7031], ["Al", 0.8519, 0.505, 0.8727], ["Al", 0.9549, 0.2341, 0.7321], ["O", 0.7268, 0.2326, 0.9091], ["O", 0.8131, 0.1744, 0.7585], ["O", 0.4903, 0.019, 0.9645], ["Al", 0.045, 0.0137, 0.7237], ["O", 0.844, 0.9665, 0.9206], ["Al", 0.9911, 0.1538, 0.9395], ["O", 0.9868, 0.1402, 0.8499], ["O", 0.2363, 0.7477, 0.9041], ["O", 0.5577, 0.948, 0.9138], ["O", 0.1147, 0.0059, 0.7581], ["O", 0.8651, 0.3524, 0.858], ["O", 0.3091, 0.6435, 0.9648], ["Al", 0.1836, 0.1696, 0.6656], ["O", 0.0118, 0.3319, 0.9203], ["Al", 0.8439, 0.3077, 0.7858], ["O", 0.3063, 0.5278, 0.7945], ["O", 0.2962, 0.4901, 0.9184], ["O", 0.2467, 0.6539, 0.7378], ["O", 0.9706, 0.8365, 0.7053], ["O", 0.8005, 0.9531, 0.8058], ["O", 0.4854, 0.4944, 0.8471], ["O", 0.3493, 0.6472, 0.6554], ["O", 0.6874, 0.0306, 0.8554], ["Al", 0.8348, 0.3692, 0.6837], ["O", 0.1722, 0.3188, 0.6534], ["O", 0.3569, 0.0451, 0.9116], ["O", 0.9807, 0.4826, 0.6555], ["O", 0.2013, 0.1611, 0.7043], ["O", 0.1982, 0.2152, 0.8054], ["Al", 0.4694, 0.5114, 0.9253], ["O", 0.7044, 0.3127, 0.9603], ["O", 0.5709, 0.2368, 0.8539], ["O", 0.1155, 0.956, 0.8371], ["O", 0.6231, 0.394, 0.7986], ["Al", 0.3183, 0.9953, 0.9501], ["O", 0.6891, 0.1732, 0.8045], ["Y", 0.4726, 0.6975, 0.747], ["Al", 0.6347, 0.6587, 0.8667], ["O", 0.6427, 0.8316, 0.963], ["O", 0.6726, 0.2003, 0.6966], ["Al", 0.6978, 0.0094, 0.7807], ["O", 0.3405, 0.1673, 0.6519], ["O", 0.3216, 0.1513, 0.9629], ["Y", 0.1899, 0.5349, 0.6956], ["O", 0.0378, 0.8577, 0.9119], ["Al", 0.3587, 0.3281, 0.7182], ["Al", 0.0073, 0.3226, 0.8426], ["Al", 0.1542, 0.1406, 0.8416], ["O", 0.1685, 0.41, 0.8607], ["O", 0.5329, 0.7406, 0.845], ["Al", 0.2662, 0.9275, 0.8254], ["O", 0.5811, 0.6466, 0.7882], ["O", 0.5201, 0.5159, 0.6525], ["O", 0.8011, 0.5112, 0.6991], ["O", 0.8432, 0.7113, 0.9617], ["Al", 0.6523, 0.8525, 0.9244], ["O", 0.5007, 0.502, 0.9626], ["O", 0.7935, 0.6728, 0.7551], ["Al", 0.9967, 0.8261, 0.6665], ["O", 0.0073, 0.018, 0.964], ["O", 0.9212, 0.534, 0.9098], ["Al", 0.813, 0.6673, 0.717], ["Y", 0.6991, 0.0063, 0.689], ["O", 0.1158, 0.3406, 0.7503], ["O", 0.9215, 0.0728, 0.7144], ["O", 0.4582, 0.358, 0.9063], ["O", 0.6591, 0.8256, 0.6537], ["O", 0.0072, 0.3565, 0.8049], ["Al", 0.3872, 0.9049, 0.8944], ["Al", 0.5072, 0.361, 0.8665], ["O", 0.5026, 0.0303, 0.6544], ["Al", 0.9475, 0.7883, 0.8406], ["Al", 0.2605, 0.1309, 0.7784], ["Al", 0.5208, 0.6687, 0.6772], ["O", 0.1843, 0.7682, 0.807], ["O", 0.1402, 0.3174, 0.9654], ["Al", 0.6474, 0.1181, 0.9409], ["O", 0.5933, 0.68, 0.9059], ["O", 0.4969, 0.3188, 0.6976], ["Al", 0.5247, 0.1885, 0.6749], ["O", 0.1776, 0.8406, 0.9649], ["O", 0.8389, 0.6813, 0.6513], ["Al", 0.819, 0.9798, 0.8448], ["O", 0.847, 0.7098, 0.8083], ["O", 0.8219, 0.1512, 0.9612], ["O", 0.8894, 0.4837, 0.7754], ["O", 0.6996, 0.8803, 0.7545], ["Al", 0.8724, 0.3842, 0.9337], ["O", 0.3439, 0.2995, 0.7579], ["O", 0.653, 0.6375, 0.6993], ["Al", 0.9257, 0.8653, 0.9381], ["Al", 0.461, 0.5916, 0.818], ["Al", 0.5245, 0.8942, 0.8343], ["Al", 0.2244, 0.3521, 0.7795], ["Al", 0.701, 0.1947, 0.8697], ["O", 0.6615, 0.3492, 0.6524], ["Al", 0.6379, 0.484, 0.6783], ["O", 0.3934, 0.9254, 0.8535], ["O", 0.3074, 0.2049, 0.8647], ["O", 0.9663, 0.3645, 0.7069], ["Al", 0.0632, 0.7179, 0.9014], ["Y", 0.1339, 0.5926, 0.78], ["O", 0.9916, 0.6781, 0.8622], ["Al", 0.5595, 0.2243, 0.8126], ["O", 0.0116, 0.489, 0.9627], ["O", 0.8291, 0.1645, 0.6536], ["O", 0.1509, 0.8287, 0.6536], ["O", 0.1407, 0.1879, 0.9119], ["Al", 0.3005, 0.179, 0.9051], ["O", 0.5178, 0.8961, 0.7953], ["O", 0.8125, 0.8206, 0.859], ["O", 0.696, 0.5187, 0.8717], ["Al", 0.759, 0.7908, 0.7819], ["O", 0.027, 0.0019, 0.6525], ["O", 0.3689, 0.4952, 0.7087], ["Al", 0.1609, 0.3546, 0.8966]]}, "definitions": "The barrier for holes is the channel's valence edge less the insulator's, and that for electrons is the insulator's conduction edge less the channel's. By our own rule, the glass's valence edge passes over one filled level for every 20 anions, which in oxides usually puts it 0.2 to 0.7 eV under the highest, and with nitrogen can put it further. Its conduction edge passes over up to as many empty levels that are spread over fewer than ten atoms.", "run_times": ["r²SCAN and HSE06 on the channel's crystal (8 atoms): 8 s on 16 vCPUs (Intel Xeon).", "melt, quench and vibrations of the glass with PET-MAD, 6 runs (120 atoms): 1,290 to 1,602 s each on 4 vCPUs (Intel Xeon).", "r²SCAN relaxation of the glass in the DFT code, 6 runs (120 atoms): 128 to 296 s each on 16 vCPUs (AMD EPYC, Intel Xeon).", "levels of the glass in the DFT code, once with HSE06 and twice with dielectric-dependent PBE0, 6 runs (120 atoms): 147 to 430 s each on 16 vCPUs (AMD EPYC, Intel Xeon).", "melt and quench of the insulator on the channel with PET-MAD, 10 runs (290 atoms): 771 to 1,997 s each on 16 vCPUs (AMD EPYC, Intel Xeon).", "r²SCAN relaxation of the stack in the DFT code, 10 runs (386 atoms): 148 to 432 s each on 16 vCPUs (AMD EPYC, Intel Xeon)."]}